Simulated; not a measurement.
{"formula": "V3CrFe2", "space_group": "P4/mmm", "property": "magnetocrystalline anisotropy and orbital moments", "method": {"name": "r²SCAN with spin–orbit coupling, in the projected form, by second variation, summed by tetrahedra", "program": "dft", "known_error": "On 20 ferromagnetic metals in our tests, given their measured structures and orders, it had the measured easy direction for 16 and the anisotropy constant within a factor of two for 10, but another order can reverse its sign. r²SCAN has no unique form for spins that can tilt. On 60 random magnets with small cells, in the DFT code but with smearing, older PAW data and coarser k-meshes, the spin–orbit part in its multicollinear form, which we trust less, differed from the projected form's by a median of 21%, and had the other sign for 6. In the projected form, second variation came within 10% of self-consistent runs for 56 of the 58 of those that had both."}, "notes": ["In the calculated order, spins are opposed in all of the Fe–V2 pairs at 2.54 Å and in all of the Cr–V2 pairs at 2.56 Å. An element's sites are numbered as they come in the structure. The real crystal's pattern can be another.", "The anisotropy field is 2K/M, the magnetic hardness is √(K/μ₀M²), and the bound on the energy product is for a coercivity as large as that field.", "The anisotropy is for 0 K, and includes the dipolar energy. We haven't tested the orbital moments against measurements.", "The remaining notes are on the crystal's structure and ground state.", "r²SCAN puts the magnetic metals Cr, Fe and Co too low in energy beside many of their compounds, so one that has been made can seem unstable, most of all where that element is among its competing phases.", "r²SCAN can give a metal moments that are too large, or that the real one lacks, and can choose the wrong order.", "r²SCAN's large moments on V made several metals' volumes over 5% too large in our tests."], "values": {"anisotropy_constant_MJ_per_m3": 0.18, "anisotropy_energy_meV_per_magnetic_atom": 0.014, "easy_axis": "c", "direction_is_clear_of_the_k_point_error": true, "anisotropy_field_T": 2.0, "magnetic_hardness_parameter": 2.14, "bound_on_the_energy_product_kJ_per_m3": 10, "spin_magnetisation_T": 0.22, "orbital_moments_μB": {"spins along c": {"V1": -0.03, "V2": -0.023, "Cr": -0.006, "Fe": 0.042}, "spins along a": {"V1": -0.029, "V2": -0.023, "Cr": -0.005, "Fe": 0.041}}}, "structure": {"cell": {"a": 2.949, "c": 8.833}, "sites": [["V", "1a", 0, 0, 0], ["V", "2g", 0, 0, 0.3328], ["Cr", "1d", 0.5, 0.5, 0.5], ["Fe", "2h", 0.5, 0.5, 0.1684]], "relaxed_in": "r²SCAN", "starting_structure": "a calculated one from the Alexandria database"}, "ground_state": {"method": "r²SCAN", "program": "dft", "energy_above_hull_meV_per_atom": 11, "magnetic_order": "ferrimagnetic"}, "notes_on_the_results": {"notes": ["Spin–orbit coupling is added to the collinear state by second variation. In r²SCAN the spin moments within atomic spheres are V1 −1.54, V2 −1.43, Cr 1.88, Fe 2.49 μB. The magnetic atoms are taken to be those of V1, V2, Cr and Fe.", "The easy axis is c. Spins at right angles to it, along a, cost 0.0143 meV per magnetic atom more, so K = 0.179 MJ/m³, to within about 0.008 from the k-points and how they are summed.", "In meV per magnetic atom, the energy along a less that along c is made of +0.0147 from spin–orbit coupling in second variation with smearing, −0.0007 from removing the smearing and +0.0003 from the dipolar fields between the atoms (without a sample's shape). Half the change in each element's spin–orbit energy is V +0.0018, Cr −0.0006, Fe +0.0136. That splits what two elements cause together equally between them, and would add up to the first part if second order were exact.", "Orbital moments are means over a site's atoms, projected on orthogonalised (Löwdin) atomic orbitals, in second variation, and positive where parallel to the atom's spin.", "The dipolar part is summed over the spin density of the run without spin–orbit coupling. It leaves out each atom's field on itself, taking an atom to be all the points that lie nearest to it. With touching spheres as the atoms, it would be +0.0004 meV per magnetic atom, in place of +0.0003.", "In its projected form, r²SCAN sees the spin density only along the direction that is being tested, so a tilt of the spins away from that direction has no exchange field.", "The finest k-mesh has 3,888 points. The directions' energies are summed on it by tetrahedra, which have no smearing but converge more slowly with the k-mesh. The density, the spin and orbital moments and the elements' shares have a Gaussian smearing of 0.1 eV. The PAW data and the cutoff, of 561 eV, are the defaults of the DFT code."]}, "run_times": {"this_property": ["r²SCAN single point (6 atoms, 486 k-points, spin-polarised): 27 s on 4 vCPUs (Intel Xeon).", "NumPy and SciPy, dipolar sum over the spin density: 5 s on 4 vCPUs (Intel Xeon).", "r²SCAN single point with force-theorem magnetic anisotropy, continued from the converged state (6 atoms, 486 k-points, 3,888-point k-mesh for the non-self-consistent bands, spin-polarised): 3.9 min on 4 vCPUs (Intel Xeon).", "Together these used 18 vCPU-minutes."]}}